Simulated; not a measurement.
{"formula": "FeTe2", "space_group": "Pnnm", "property": "phonon spectrum", "method": {"name": "harmonic phonons by finite displacements in r²SCAN", "program": "The DFT code for the forces and phonopy 4.13 for the interpolation, with our own scripts for the force constants and sums", "known_error": "In our tests of r²SCAN on insulators without moments, the highest optical frequency at Γ, without any longitudinal shift, was typically 1.3% from the measured one (91 crystals) and the entropy at 298 K 1.2% (62), with nine in ten within about 6 and 4%, but one soft polar mode was 30% too low."}, "notes": ["The force constants are from frozen waves at 8 distinct wavevectors, on a superlattice that is at least 7 Å across.", "The LO–TO splitting is from Born charges and ε∞ found by perturbation theory with r²SCAN.", "The optical frequencies at Γ are without the shift of the longitudinal modes.", "On a superlattice under 10 Å across the displacements may be off by 5% or more, since it has few of the long waves on which they rest.", "The sums over the modes are given whether or not the crystal survives to each temperature, and leave out anharmonicity and thermal expansion.", "An instability between the calculated wavevectors could be missed, as could a weak one to a uniform strain.", "The Debye temperature is that of a Debye spectrum with the same mean frequency, and can lie far from the usual one, which rests on the sound waves.", "The dispersion's lines are in the reciprocal axes of the conventional cell, and run from Γ up to the wave that doubles the primitive cell. A point with * is interpolated, which is least sure for the lowest branches, and can make a real mode imaginary. At ζ = 0 the longitudinal modes have their shift for that direction. On a superlattice under 10 Å across, a low mode with * can be off by half or more, as one was in our test of HfVGe.", "Wavevectors q are in the reciprocal axes of the conventional cell.", "The values leave out spin–orbit coupling."], "caution": "The crystal's structure or ground state is in some doubt; see the notes after the results.", "structure": {"cell": {"a": 5.246, "b": 6.246, "c": 3.88}, "sites": [["Fe", "2a", 0, 0, 0], ["Te", "4g", 0.2241, 0.363, 0]], "relaxed_in": "r²SCAN", "starting_structure": "a calculated one from the Materials Project"}, "values": {"has_imaginary_modes": false, "highest_frequency_cm-1": 307, "optical_frequencies_at_gamma_cm-1": [116, 127, 134, 135, 147, 159, 163, 184, 197, 232, 233, 239, 262, 268, 270], "highest_longitudinal_frequency_at_gamma_cm-1": 307, "frequencies_at_zone_boundary_cm-1": {"q = (0, 1/2, 0)": [71, 71, 82, 82, 129, 129, 140, 140, 157, 157, 180, 180, 245, 245, 256, 256, 286, 286], "q = (1/2, 0, 0)": [84, 84, 95, 95, 128, 128, 134, 134, 139, 139, 191, 191, 255, 255, 261, 261, 272, 272], "q = (1/2, 1/2, 0)": [88, 88, 107, 107, 111, 111, 130, 130, 160, 160, 180, 180, 256, 256, 256, 256, 280, 280], "q = (1/2, 0, 1/2)": [93, 93, 125, 125, 146, 146, 158, 158, 161, 161, 178, 178, 232, 232, 241, 241, 270, 270], "q = (0, 1/2, 1/2)": [100, 100, 135, 135, 139, 139, 159, 159, 169, 169, 169, 169, 241, 241, 255, 255, 276, 276], "q = (0, 0, 1/2)": [104, 104, 122, 122, 149, 149, 149, 149, 169, 169, 172, 172, 233, 233, 252, 252, 274, 274], "q = (1/2, 1/2, 1/2)": [111, 111, 119, 119, 132, 132, 139, 139, 181, 181, 182, 182, 238, 238, 255, 255, 269, 269]}, "dispersion_cm-1": {"(ζ, 0, 0)": {"ζ = 0": [0, 0, 0, 116, 127, 134, 135, 147, 161, 163, 184, 197, 232, 239, 249, 268, 270, 286], "ζ = 1/8*": [25, 27, 39, 113, 126, 135, 136, 139, 156, 171, 184, 193, 236, 240, 250, 268, 269, 286], "ζ = 1/4*": [48, 53, 75, 106, 123, 126, 134, 137, 148, 177, 181, 190, 244, 247, 254, 266, 267, 284], "ζ = 3/8*": [68, 76, 96, 103, 117, 123, 134, 136, 137, 161, 187, 191, 249, 258, 259, 261, 267, 279], "ζ = 1/2": [84, 84, 95, 95, 128, 128, 134, 134, 139, 139, 191, 191, 255, 255, 261, 261, 272, 272]}, "(0, ζ, 0)": {"ζ = 0": [0, 0, 0, 116, 129, 134, 135, 147, 159, 163, 184, 197, 233, 237, 239, 262, 270, 307], "ζ = 1/8*": [18, 23, 36, 111, 123, 135, 137, 151, 158, 163, 181, 195, 235, 238, 240, 264, 269, 305], "ζ = 1/4*": [36, 45, 69, 100, 113, 136, 140, 154, 154, 167, 173, 191, 239, 241, 244, 266, 269, 301], "ζ = 3/8*": [54, 65, 86, 92, 108, 138, 141, 146, 155, 163, 174, 186, 243, 244, 249, 261, 277, 294], "ζ = 1/2": [71, 71, 82, 82, 129, 129, 140, 140, 157, 157, 180, 180, 245, 245, 256, 256, 286, 286]}, "(0, 0, ζ)": {"ζ = 0": [0, 0, 0, 116, 127, 134, 135, 147, 159, 163, 184, 197, 232, 233, 239, 262, 268, 296], "ζ = 1/8*": [30, 36, 50, 126, 126, 137, 137, 149, 157, 163, 183, 194, 232, 233, 241, 261, 266, 295], "ζ = 1/4*": [60, 68, 94, 125, 140, 143, 144, 153, 155, 163, 181, 187, 230, 235, 248, 257, 260, 292], "ζ = 3/8*": [88, 93, 122, 129, 136, 147, 148, 154, 163, 164, 177, 178, 230, 236, 253, 254, 260, 286], "ζ = 1/2": [104, 104, 122, 122, 149, 149, 149, 149, 169, 169, 172, 172, 233, 233, 252, 252, 274, 274]}}, "density_of_states": {"bin_width_cm-1": 20, "percent_of_modes": [0, 0, 1, 2, 7, 7, 17, 14, 12, 5, 0, 4, 16, 11, 3, 0]}, "mean_frequency_cm-1": 176, "mean_frequency_by_element_cm-1": {"Fe": 241, "Te": 144}, "debye_temperature_of_the_mean_frequency_K": 338, "widest_gap_cm-1": 32, "branch_groups": [{"branches": 12, "range_cm-1": [0, 197], "kinetic_energy_percent": {"Te": 94}}, {"branches": 6, "range_cm-1": [229, 307], "kinetic_energy_percent": {"Fe": 88, "Te": 12}}], "zero_point_energy_meV_per_atom": 32.8, "vibrational_free_energy_meV_per_atom": {"50 K": 32, "100 K": 29, "200 K": 12, "298 K": -16, "600 K": -144, "1000 K": -373}, "vibrational_entropy_J_per_K_mol_atoms": {"50 K": 2.4, "100 K": 9.6, "200 K": 22.6, "298 K": 31.6, "600 K": 48.5, "1000 K": 61.1}, "isochoric_heat_capacity_J_per_K_mol_atoms": {"50 K": 6.0, "100 K": 15.1, "200 K": 21.6, "298 K": 23.3, "600 K": 24.5, "1000 K": 24.8}, "isochoric_specific_heat_at_298_K_J_per_g_K": 0.225, "mean_on_site_force_constant_N_per_m": {"Fe": 198, "Te": 170}, "rms_displacement_along_one_axis_at_298_K_Å": {"Fe": 0.061, "Te": 0.063}, "rms_displacement_along_one_axis_at_0_K_Å": {"Fe": 0.037, "Te": 0.032}, "rms_displacement_by_axis_at_298_K_Å": {"Fe": {"a": 0.061, "b": 0.06, "c": 0.063}, "Te": {"a": 0.063, "b": 0.062, "c": 0.065}}}, "measured": ["The measured heat capacity is 24.55 J/(K·mol of atoms), at 298.15 K, by calorimetry (Westrum et al., The Journal of Chemical Physics, 1959).", "The measured standard entropy is 33.39 J/(K·mol of atoms), at 298.15 K, from heat capacities above 5 K (Westrum et al., The Journal of Chemical Physics, 1959).", "A measured heat capacity is at constant pressure, and so tends to lie above one at constant volume. It also includes any share of the spins and of the conduction electrons.", "A measured entropy includes any share of the spins and of the conduction electrons, and what expansion adds, which a value at a fixed volume leaves out.", "Measured: heat capacity 24.63 J/(K·mol of atoms) (302.2 K).", "Measured: heat capacity 73.65 J/(mol K) (298.15 K, calorimetry).", "Measured: heat capacity 17.621 cal/(mol K) (ε, 298 K).", "Measured: standard entropy 100.2 J/(mol K) (298.15 K, calorimetry).", "Measured: standard entropy 100.3 J/(mol K) (298 K)."], "ground_state": {"method": "r²SCAN", "program": "dft", "energy_above_hull_meV_per_atom": 25, "magnetic_order": "none"}, "notes_on_the_results": {"notes": ["The zone's boundary is listed only where a wave doubles the cell. The softest mode there has 82% of its kinetic energy on Te and 18% on Fe, and moves the atoms mostly along c.", "The remaining notes are on the crystal's structure and ground state.", "In r²SCAN, a gap as narrow as this crystal's is often half the real one, or less."]}, "run_times": {"this_property": ["r²SCAN single point, 9 runs (6 atoms, 384 k-points): 17 to 53 s each on 4 vCPUs (AMD EPYC), summing to 5.7 min.", "r²SCAN single point, 22 runs (12 atoms, 192 k-points): 16 to 34 s each on 16 vCPUs (AMD EPYC), summing to 9.4 min.", "r²SCAN DFPT permittivity and Born charges with their ground state (6 atoms, 200 k-points, further k-points of its own for the field's response): 18 s on 16 vCPUs (AMD EPYC).", "phonopy, phonon spectrum and thermal properties from given force constants (6 atoms): 1 s on 4 vCPUs (Intel Xeon).", "phonopy, phonon density of states from given force constants (6 atoms): 1 s on 4 vCPUs (Intel Xeon).", "phonopy, phonon dispersion from given force constants (6 atoms): 1 s on 4 vCPUs (Intel Xeon).", "Together these used 3.0 vCPU-hours."]}}